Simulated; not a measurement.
{"formula": "Rb2PaSnTe4", "space_group": "P2/m", "property": "Mössbauer parameters", "of": {"nucleus": "119Sn"}, "method": {"name": "r²SCAN+rVV10", "program": "dft", "known_error": "In our tests its isomer shifts missed 27 measured ones by 0.12 mm/s on average, and its splittings were typically a quarter off, and too large for tin(II)."}, "notes": ["The parameters are for atoms at rest. Velocities are for the γ ray of 23.87 keV. The splitting has the sign of eQVzz, for the excited level's tabulated quadrupole moment Q of −132 mb (Stone, IAEA, INDC(NDS)-0833, 2021).", "The hyperfine field rests on the calculated magnetic order, leaves out its orbital and dipolar parts, and isn't given as a value. At Sb in Pd₂MnSb it was 15% too large (Phys. Rev. C 13, OSTI 7362589).", "The isomer shift is against CaSnO₃ or SnO₂, from the density at the nucleus by a straight line that is fitted to the measured shifts of 27 sites. How well it ranks similar crystals hasn't been tested.", "Spin–orbit coupling is left out, which can move the gradients at and beside Pa, Sn and Te. In our tests it moved some heavy elements' by next to nothing, and Bi's in Bi₂Se₃ by over half.", "The gradients are those of the magnetic state, whose order, uneven filling of the orbitals or slight distortion can give a site a gradient or an asymmetry that the structure's symmetry forbids.", "The remaining notes are on the crystal's structure and ground state.", "Few compounds of Pa have been made, so a missing competing phase is likelier than usual.", "A partly filled 5f shell has several states in r²SCAN, and a calculation can end in one that is up to 0.1 eV per atom above the lowest, with another gap and another ranking of the magnetic orders.", "With spin–orbit coupling a gap in r²SCAN+rVV10 is usually too narrow, so it needn't be nearer the real one than the gap without.", "r²SCAN+rVV10 can choose the wrong magnetic order, or give one to a crystal that really has none."], "caution": "The crystal's structure or ground state is in some doubt; see the notes after the results.", "values": {"sites": {"Sn": {"isomer_shift_mm_per_s": 3.7, "quadrupole_splitting_mm_per_s": -0.24, "Vzz_1e21_V_per_m2": 2.95, "asymmetry": 0.07, "Vzz_axis": "at 22° to its shortest bond (to Te)", "contact_hyperfine_field_T": null}}}, "structure": {"cell": {"a": 8.071, "b": 4.546, "c": 8.708, "beta": 106.74}, "sites": [["Rb", "1a", 0, 0, 0], ["Rb", "1e", 0.5, 0.5, 0], ["Pa", "1f", 0, 0.5, 0.5], ["Sn", "1g", 0.5, 0, 0.5], ["Te", "2m", 0.229, 0, 0.7025], ["Te", "2n", 0.2542, 0.5, 0.2985]], "relaxed_in": "r²SCAN+rVV10", "starting_structure": "a calculated one from the Alexandria database"}, "ground_state": {"method": "r²SCAN+rVV10", "program": "dft", "energy_above_hull_meV_per_atom": 11, "magnetic_order": "ferromagnetic", "kind_of_order_is_decided_in_this_method": false}, "notes_on_the_results": {"notes": ["At Sn the calculation gives a contact hyperfine field of −10.1 T, counted as positive along the crystal's net spin moment.", "By Löwdin's projections, Sn's valence shell holds 1.92 s and 1.84 p electrons, of which the p orbital along the axis of Vzz holds 0.58 electrons, and the two across it 0.63 each on average. These counts move charge from anions to cations, so they compare only between sites with like neighbours, and to about 0.03 electron. In our tests an imbalance of under 0.2 electron followed the gradient poorly. In a few test crystals an s electron was worth about +3.6 mm/s of shift, and a p electron −0.4.", "The remaining notes are on the crystal's structure and ground state.", "The ground state's moments on protactinium are the spins alone, without the orbital moments that spin–orbit coupling brings. The real moments on protactinium, and their order, may be quite different, or they may vanish.", "The magnetic order is undecided, since the lowest states are too close to rank with confidence.", "The gap depends on the order: in r²SCAN+rVV10 and on the same k-points, another state, with opposed spins and no net moment, has a gap that is 0.08 eV wider.", "In r²SCAN+rVV10, a gap as narrow as this crystal's is often half the real one, or less."]}, "run_times": {"this_property": ["r²SCAN+rVV10 single point with electric field gradients (8 atoms, 128 k-points, spin-polarised): 96 s on 16 vCPUs (Intel Xeon).", "r²SCAN+rVV10 single point (8 atoms, 128 k-points, spin-polarised): 1.9 min on 16 vCPUs (Intel Xeon).", "Together these used 56 vCPU-minutes."]}}